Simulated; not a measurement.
{"formula": "Sr2Rh4BiSb3", "space_group": "P-4m2", "property": "magnetic moments under pressure", "method": {"name": "r²SCAN, from cells of slightly less and more volume with the shape and atoms relaxed, at 0 K", "program": "dft", "known_error": "In our tests of r²SCAN on three strongly magnetic metals, the net moment's fall with pressure was within 12% of the measured one in two of them, but three times too small in YFe₂, and in 29 crystals whose d ln m/d ln V was 1 or more, another meta-GGA found no magnetic order in half, and typically differed by a factor of two in the rest."}, "notes": ["The values leave out spin–orbit coupling."], "caution": "Some of these results are doubtful; see the notes after them.", "values": {"log_moment_slope_with_log_volume": 1.5, "hydrostatic_bulk_modulus_GPa": 98.9}, "structure": {"cell": {"a": 4.611, "c": 10.637}, "sites": [["Sr", "2g", 0, 0.5, 0.2451], ["Rh", "1a", 0, 0, 0], ["Rh", "1b", 0.5, 0.5, 0], ["Rh", "2g", 0, 0.5, 0.6306], ["Bi", "1c", 0.5, 0.5, 0.5], ["Sb", "1d", 0, 0, 0.5], ["Sb", "2g", 0, 0.5, 0.8755]], "relaxed_in": "r²SCAN", "starting_structure": "a calculated one from the Alexandria database"}, "ground_state": {"method": "r²SCAN", "program": "dft", "energy_above_hull_meV_per_atom": 28, "magnetic_order": "antiferromagnetic", "kind_of_order_is_decided_in_this_method": false}, "notes_on_the_results": {"notes": ["With 2% less and more volume (steps of 0.02 in ln V), and the shape and atoms relaxed, in the same magnetic order, the pressure changes by +2.08 and −1.88 GPa, which is a bulk modulus of 98.9 GPa. Each 1% of volume changes a by 0.38% and c by 0.25%.", "The integral of the spin density's size, which is 0.08 μB per atom, changes by −2.61% when squeezed and by +3.40% when stretched, so d ln m/d ln V is 1.50.", "Its elastic constants didn't settle whether the structure is mechanically stable, and these results are for it with its symmetry kept.", "The remaining notes are on the crystal's structure and ground state.", "The magnetic order is undecided, since the lowest states are too close to rank with confidence. DFT often gives a metal weak moments that the real one lacks, so this one's may not be real.", "The ground state leaves out spin–orbit coupling, which is strong on Rh, and can change or remove the moments, and with them the order and any gap."]}, "run_times": {"this_property": ["r²SCAN relaxation in a fixed cell, 5 runs (20 atoms, 256 k-points, spin-polarised): from 49 s to 1.9 min (both of those: 3 steps) on 16 vCPUs, summing to 5.3 min."]}}